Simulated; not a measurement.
{"material": "amorphous Ba₀.₇Al₀.₃O₁.₁₅ on 4H-SiC", "family": "amorphous insulators on GaN and silicon carbide", "design": {"channel": "4H-SiC", "host": "Ba", "guest": "Al", "share": 0.3, "nitrogen": 0}, "what": "band alignment of amorphous Ba₀.₇Al₀.₃O₁.₁₅ on 4H-SiC(0001)", "method": "The line-up is the mean of 10 stacks in r²SCAN, and the insulator's edges are the median of 6 vibrating cells in dielectric-dependent PBE0. All were quenched with the learned potential PET-MAD. The channel's edges are HSE06's, with spin–orbit coupling. The code is our DFT code, but for the channel's lattice and spin–orbit shift and the permittivity, which are VASP's. The interfaces are abrupt, with no interlayer. A stack has a gap if r²SCAN gives it over 0.3 eV at its one k-point. The others are averaged in, and the barriers are unsound if they are the majority. VASP is version 6.6.1, in our patched build r9 for the channel, and our patched build r10 for the permittivity. Stacks and cells of the glass are tested by their structures, with limits of our own, and those that fail are left out of the means. A stack fails if no chain of bonds leads through its insulator, if it holds a molecule of N₂, or if it partly crystallised. A cell of the glass fails for either of the last two reasons, and also counts as partly crystallised if neighbouring cations' bond-order vectors q₆ overlap by over 0.5 on average. One with a bond between two anions is also run in r²SCAN on 2×2×2 k-points, and fails unless it has a gap of at least 0.5 eV there. Any that fail several tests are counted under only one. The method's own check against measurements was made without these tests. In 1 of the 6 cells of the glass that count, the conduction edge passes over a different number of empty levels in the snapshot than at rest, so its shift with the vibrations is partly a change of level. PET-MAD gives forces in two ways, as the gradient of its energy and by a quicker direct prediction, which needn't agree with it. The glass alone was quenched with the gradient. The stacks, and the glasses in the method's own check against measurements, were quenched with the direct forces. On average, the middles of the stacks' films are 83% as dense as the glass. The optical permittivity is from r²SCAN in VASP.", "check_against_measurements": {"summary": "Barriers for holes were compared with 18 photoemission values from three groups, mostly of simple oxides on GaN. A change of insulator within one group's values was 0.63 eV off, against 1.03 eV for predicting no change, but among the metal oxides alone it was hardly better than predicting no change. Barriers for electrons failed the same check (1.6 eV off, no better than no change), and oxynitrides, the interface's own dipole and the other properties are unchecked.", "properties": {"barrier for holes": {"bar": "missed, with an error in a change of 0.63 eV, where 0.5 was allowed and predicting no change gives 1.03", "least_change_taken_as_resolved": "0.65 eV"}}, "failed": {"barrier for electrons": "an error in a change of 1.63 eV, against a bar of 0.50 and 1.60 for predicting no change"}}, "known_limit": "Against 12 measured cases on GaN and SiC, ten of this method's conduction edges were within about 0.8 eV, as often high as low. MgO's was about 3 eV too low, and that of an oxide of Al and Ti 1.5 eV too high. So a change in the barrier for electrons between insulators was no better than predicting none.", "caveats": ["By our own rule, a cell is partly crystallised if its cations' strongest Bragg peak is over half a perfect crystal's. Glassy ones have 0.15 to 0.4 of it, and some lie between.", "The hybrid's gaps of these glasses can miss those of real films by about 2 eV either way. Silica's is 9.9 eV against a measured 8.9 (Afanas'ev and Stesmans, 2000), and MgO's barriers on GaN are 2.3 eV for holes and 0.1 for electrons, against a measured 1.2 and 2.8 (Supardan and colleagues, 2019)."], "percent_of_stacks_with_a_gap": 100.0, "channel_gap_ev": 3.137, "values": {"electron_barrier_ev": 0.579, "hole_barrier_ev": 1.472, "insulator_gap_ev": 5.188, "density_g_cm3": 4.725, "optical_permittivity": 3.229}, "standard_errors_of_sampling": {"electron_barrier_ev": 0.219, "hole_barrier_ev": 0.196, "insulator_gap_ev": 0.135, "density_g_cm3": 0.025, "optical_permittivity": 0.009}, "tests_of_the_structures": {"stacks": {"calculated": 10, "passed": 10}, "cells_of_the_glass": {"calculated": 6, "passed": 6}}, "definitions": "The barrier for holes is the channel's valence edge less the insulator's, and that for electrons is the insulator's conduction edge less the channel's. By our own rule, the glass's valence edge passes over one filled level for every 20 anions, which in oxides usually puts it 0.2 to 0.7 eV under the highest, and with nitrogen can put it further. Its conduction edge passes over up to as many empty levels that are spread over fewer than ten atoms.", "run_times": ["r²SCAN and HSE06 on the channel's crystal in our DFT code (8 atoms): 8 s on 16 vCPUs (Intel Xeon).", "melt and quench of the insulator on the channel with PET-MAD, 10 runs (266 atoms): 918 to 1,415 s each on 16 vCPUs (AMD EPYC).", "r²SCAN relaxation of the stack in our DFT code, 10 runs (362 atoms): 272 to 415 s each on 16 vCPUs (AMD EPYC).", "melt, quench and vibrations of the glass with PET-MAD, on its energy's gradient, 6 runs (99 atoms): 2,522 to 2,604 s each on 4 vCPUs (AMD EPYC).", "r²SCAN relaxation of the glass in our DFT code, 6 runs (99 atoms): 141 to 354 s each on 16 vCPUs (AMD EPYC, Intel Xeon).", "levels of the glass in our DFT code, once with HSE06 and twice with dielectric-dependent PBE0, 6 runs (99 atoms): 276 to 429 s each on 16 vCPUs (AMD EPYC, Intel Xeon)."]}